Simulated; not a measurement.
{"material": "Mg₀.₁₈₇₅Zn₀.₈₁₂₅O/ZnO on ZnO(0001)", "family": "junctions of wurtzite nitrides and oxides", "design": {"substrate": "ZnO", "face": "0001", "first": "Mg0.1875Zn0.8125O", "second": "ZnO"}, "junction": "Mg₀.₁₈₇₅Zn₀.₈₁₂₅O/ZnO on ZnO(0001)", "substrate": "ZnO", "face": "0001", "method": "VASP. Each layer is strained to the substrate's lattice and relaxed in r²SCAN+rVV10. Its band edges are HSE06's, plus the shift that spin–orbit coupling gives the valence edge in r²SCAN. A superlattice of the two, relaxed in r²SCAN, lines them up. An alloy's conduction edge is the centre of its lowest unfolded valley.", "check_against_measurements": {"summary": "Against ten measured wurtzite junctions, all with GaN or ZnO as one side, changes in the barrier for holes were worse than predicting none. That comes from ScAlN on GaN, which missed a second-hand value (Jin et al., 2020, as quoted by Lonergan et al., 2026) by 0.79 eV. Our DFT code gives the same barrier within 0.01, and the cause is unchecked. Scandium was left out of these rules after that was seen. The other nine missed by 0.07 on average, where their measured barriers average only 0.11 and none is over 0.25, so they miss the bar too. Of four barriers for electrons, two came out at about half the measured value, and one at over twice it. Larger barriers are unchecked, and the gaps weren't scored.", "properties": {"barrier for electrons": {"bar": "missed, with only four measured junctions against the six needed, which were 0.18 eV off on barriers that average 0.33", "least_change_taken_as_resolved": "0.35 eV"}, "barrier for holes": {"bar": "missed, with an error in a change of 0.25 eV, or 0.09 without one junction with scandium, where predicting no change has 0.17 and the bar is half of that", "least_change_taken_as_resolved": "0.35 eV"}}, "failed": {"barrier for holes, counting one junction with scandium, which was then left out of the family": "an error in a change of 0.25 eV, against a bar of 0.09 and 0.17 for predicting no change"}}, "limits": "The atoms are at rest and the interfaces abrupt. Each layer is taken as coherent and uniform, whether or not it could be grown so. This method's gaps are mostly too small, by up to about 0.3 eV in cubic III–V compounds, 0.5 in cubic II–VI ones and 0.9 in ZnO, so it can close a narrow gap that is really open. On this polar face the layers' polarisation gives them fields. The barriers are the steps at the interfaces, without those. An alloy's small cell can split its top valence bands without any strain, which lifts its valence edge. The small cell also mixes the valleys, so the conduction edge can lie 0.3 eV above the cell's lowest level, and is then uncertain by about 0.1. The line-up is the mean over two cuts of the alloy's cell, of which the first is shown.", "definition": "A barrier is the step in energy that a carrier meets in passing from the first layer into the second, as the mean of the superlattice's two interfaces. For electrons it is the second layer's conduction edge less the first's, and for holes the first layer's valence edge less the second's.", "barriers_eV": {"HSE06": {"electrons": -0.268, "holes": -0.119}, "HSE06 with spin–orbit coupling": {"electrons": -0.268, "holes": -0.117}}, "alignment_as_calculated": "of type I, with both carriers in the second layer, though its smaller barrier is near enough to zero for the method's error to change the type", "fields_along_0001_in_the_superlattices_layers_MV_per_cm": [0.5, -0.4], "first_layer": {"material": "Mg0.1875Zn0.8125O", "cell": "one special quasirandom structure of 32 atoms", "unstrained_a_by_Vegards_law_A": 3.229, "mean_strain_in_plane_percent": -0.03, "strain_along_growth_axis_percent": -0.24, "mean_tensile_stress_in_plane_GPa": -0.6, "mean_bond_lengths_A": {"Mg–O": 1.957, "Zn–O": 1.97}, "band_gap_eV": {"HSE06": 2.879, "HSE06 with spin–orbit coupling": 2.857}, "HSE06_valleys_above_conduction_edge_eV": {"Γ": [0.0], "U": [4.62, 4.6, 4.62], "M": [5.2, 5.18, 5.2], "K": [6.39]}, "r2SCAN_splitting_of_top_two_valence_bands_by_strain_and_the_cells_low_symmetry_eV": 0.035, "structure_before_relaxing": {"cell_A": [[6.456, 0.0, 0.0], [-3.228, 5.591, 0.0], [0.0, 0.0, 10.424]], "symbols": ["Mg", "O", "Zn", "O", "Zn", "O", "Zn", "O", "Zn", "O", "Zn", "O", "Zn", "O", "Zn", "O", "Mg", "O", "Zn", "O", "Zn", "O", "Zn", "O", "Zn", "O", "Mg", "O", "Zn", "O", "Zn", "O"], "positions_A": [[0.0, 1.864, 1.303], [0.0, 1.864, 3.257], [1.614, 0.932, 3.909], [1.614, 0.932, 0.652], [0.0, 1.864, 6.515], [0.0, 1.864, 8.469], [1.614, 0.932, 9.121], [1.614, 0.932, 5.863], [-1.614, 4.659, 1.303], [-1.614, 4.659, 3.257], [0.0, 3.727, 3.909], [0.0, 3.727, 0.652], [-1.614, 4.659, 6.515], [-1.614, 4.659, 8.469], [0.0, 3.727, 9.121], [0.0, 3.727, 5.863], [3.228, 1.864, 1.303], [3.228, 1.864, 3.257], [4.842, 0.932, 3.909], [4.842, 0.932, 0.652], [3.228, 1.864, 6.515], [3.228, 1.864, 8.469], [4.842, 0.932, 9.121], [4.842, 0.932, 5.863], [1.614, 4.659, 1.303], [1.614, 4.659, 3.257], [3.228, 3.727, 3.909], [3.228, 3.727, 0.652], [1.614, 4.659, 6.515], [1.614, 4.659, 8.469], [3.228, 3.727, 9.121], [3.228, 3.727, 5.863]]}, "structure_after_relaxing": {"cell_A": [[6.456, 0.0, 0.0], [-3.228, 5.591, 0.0], [0.0, 0.0, 10.397]], "symbols": ["Mg", "O", "Zn", "O", "Zn", "O", "Zn", "O", "Zn", "O", "Zn", "O", "Zn", "O", "Zn", "O", "Mg", "O", "Zn", "O", "Zn", "O", "Zn", "O", "Zn", "O", "Mg", "O", "Zn", "O", "Zn", "O"], "positions_A": [[0.0, 1.86, 1.274], [-0.0, 1.865, 3.244], [1.625, 0.941, 3.885], [1.613, 0.946, 0.667], [0.0, 1.858, 6.488], [0.0, 1.858, 8.468], [1.613, 0.917, 9.091], [1.617, 0.929, 5.864], [-1.607, 4.677, 1.285], [-1.62, 4.662, 3.267], [-0.0, 3.732, 3.881], [0.0, 3.722, 0.667], [-1.619, 4.651, 6.484], [-1.616, 4.65, 8.459], [-0.0, 3.727, 9.089], [0.0, 3.722, 5.862], [3.228, 1.856, 1.27], [3.228, 1.88, 3.237], [4.831, 0.941, 3.885], [4.843, 0.946, 0.667], [3.228, 1.868, 6.499], [3.228, 1.861, 8.476], [4.843, 0.917, 9.091], [4.839, 0.929, 5.864], [1.608, 4.677, 1.285], [1.62, 4.662, 3.267], [3.228, 3.728, 3.875], [3.228, 3.724, 0.683], [1.619, 4.651, 6.484], [1.616, 4.65, 8.459], [3.228, 3.73, 9.103], [3.228, 3.721, 5.84]]}}, "second_layer": {"material": "ZnO", "cell": "four atoms", "unstrained_a_by_Vegards_law_A": 3.228, "mean_strain_in_plane_percent": 0.0, "strain_along_growth_axis_percent": -0.02, "mean_tensile_stress_in_plane_GPa": -0.1, "mean_bond_lengths_A": {"Zn–O": 1.97}, "band_gap_eV": {"HSE06": 2.491, "HSE06 with spin–orbit coupling": 2.472}, "HSE06_valleys_above_conduction_edge_eV": {"Γ": [-0.0], "U": [4.82, 4.82, 4.82], "M": [5.35, 5.35, 5.35], "K": [6.86]}, "r2SCAN_splitting_of_top_two_valence_bands_eV": 0.036, "structure_before_relaxing": {"cell_A": [[3.228, 0.0, 0.0], [-1.614, 2.796, 0.0], [0.0, 0.0, 5.214]], "symbols": ["Zn", "O", "Zn", "O"], "positions_A": [[0.0, 1.864, 1.304], [0.0, 1.864, 3.259], [1.614, 0.932, 3.91], [1.614, 0.932, 0.652]]}, "structure_after_relaxing": {"cell_A": [[3.228, 0.0, 0.0], [-1.614, 2.796, 0.0], [0.0, 0.0, 5.213]], "symbols": ["Zn", "O", "Zn", "O"], "positions_A": [[0.0, 1.864, 1.293], [-0.0, 1.864, 3.268], [1.614, 0.932, 3.899], [1.614, 0.932, 0.662]]}}, "superlattice_before_relaxing": {"cell_A": [[6.456, 0.0, 0.0], [-3.228, 5.591, 0.0], [0.0, 0.0, 31.235]], "symbols": ["Mg", "O", "Zn", "O", "Zn", "O", "Zn", "O", "Zn", "O", "Zn", "O", "Zn", "O", "Zn", "O", "Mg", "O", "Zn", "O", "Zn", "O", "Zn", "O", "Zn", "O", "Mg", "O", "Zn", "O", "Zn", "O", "Mg", "O", "Zn", "O", "Zn", "O", "Zn", "O", "Mg", "O", "Zn", "O", "Zn", "O", "Mg", "O", "Zn", "O", "Zn", "O", "Zn", "O", "Zn", "O", "Zn", "O", "Zn", "O", "Zn", "O", "Zn", "O", "Zn", "O", "Zn", "O", "Zn", "O", "Zn", "O", "Zn", "O", "Zn", "O", "Zn", "O", "Zn", "O", "Zn", "O", "Zn", "O", "Zn", "O", "Zn", "O", "Zn", "O", "Zn", "O", "Zn", "O", "Zn", "O"], "positions_A": [[0.0, 1.86, 1.274], [-0.0, 1.865, 3.244], [1.625, 0.941, 3.885], [1.613, 0.946, 0.667], [0.0, 1.858, 6.488], [0.0, 1.858, 8.468], [1.613, 0.917, 9.091], [1.617, 0.929, 5.864], [-1.607, 4.677, 1.285], [-1.62, 4.662, 3.267], [-0.0, 3.732, 3.881], [0.0, 3.722, 0.667], [-1.619, 4.651, 6.484], [-1.616, 4.65, 8.459], [-0.0, 3.727, 9.089], [0.0, 3.722, 5.862], [3.228, 1.856, 1.27], [3.228, 1.88, 3.237], [4.831, 0.941, 3.885], [4.843, 0.946, 0.667], [3.228, 1.868, 6.499], [3.228, 1.861, 8.476], [4.843, 0.917, 9.091], [4.839, 0.929, 5.864], [1.608, 4.677, 1.285], [1.62, 4.662, 3.267], [3.228, 3.728, 3.875], [3.228, 3.724, 0.683], [1.619, 4.651, 6.484], [1.616, 4.65, 8.459], [3.228, 3.73, 9.103], [3.228, 3.721, 5.84], [0.0, 1.86, 11.672], [-0.0, 1.865, 13.641], [1.625, 0.941, 14.283], [1.613, 0.946, 11.065], [-1.607, 4.677, 11.683], [-1.62, 4.662, 13.664], [-0.0, 3.732, 14.279], [0.0, 3.722, 11.065], [3.228, 1.856, 11.667], [3.228, 1.88, 13.634], [4.831, 0.941, 14.283], [4.843, 0.946, 11.065], [1.608, 4.677, 11.683], [1.62, 4.662, 13.664], [3.228, 3.728, 14.273], [3.228, 3.724, 11.08], [0.0, 1.864, 16.889], [-0.0, 1.864, 18.865], [1.614, 0.932, 19.496], [1.614, 0.932, 16.258], [0.0, 1.864, 22.102], [-0.0, 1.864, 24.078], [1.614, 0.932, 24.709], [1.614, 0.932, 21.471], [0.0, 1.864, 27.315], [-0.0, 1.864, 29.291], [1.614, 0.932, 29.922], [1.614, 0.932, 26.684], [-1.614, 4.659, 16.889], [-1.614, 4.659, 18.865], [-0.0, 3.727, 19.496], [0.0, 3.727, 16.258], [-1.614, 4.659, 22.102], [-1.614, 4.659, 24.078], [-0.0, 3.727, 24.709], [0.0, 3.727, 21.471], [-1.614, 4.659, 27.315], [-1.614, 4.659, 29.291], [-0.0, 3.727, 29.922], [0.0, 3.727, 26.684], [3.228, 1.864, 16.889], [3.228, 1.864, 18.865], [4.842, 0.932, 19.496], [4.842, 0.932, 16.258], [3.228, 1.864, 22.102], [3.228, 1.864, 24.078], [4.842, 0.932, 24.709], [4.842, 0.932, 21.471], [3.228, 1.864, 27.315], [3.228, 1.864, 29.291], [4.842, 0.932, 29.922], [4.842, 0.932, 26.684], [1.614, 4.659, 16.889], [1.614, 4.659, 18.865], [3.228, 3.727, 19.496], [3.228, 3.727, 16.258], [1.614, 4.659, 22.102], [1.614, 4.659, 24.078], [3.228, 3.727, 24.709], [3.228, 3.727, 21.471], [1.614, 4.659, 27.315], [1.614, 4.659, 29.291], [3.228, 3.727, 29.922], [3.228, 3.727, 26.684]]}, "superlattice_after_relaxing": {"cell_A": [[6.456, 0.0, 0.0], [-3.228, 5.591, 0.0], [0.0, 0.0, 31.235]], "symbols": ["Mg", "O", "Zn", "O", "Zn", "O", "Zn", "O", "Zn", "O", "Zn", "O", "Zn", "O", "Zn", "O", "Mg", "O", "Zn", "O", "Zn", "O", "Zn", "O", "Zn", "O", "Mg", "O", "Zn", "O", "Zn", "O", "Mg", "O", "Zn", "O", "Zn", "O", "Zn", "O", "Mg", "O", "Zn", "O", "Zn", "O", "Mg", "O", "Zn", "O", "Zn", "O", "Zn", "O", "Zn", "O", "Zn", "O", "Zn", "O", "Zn", "O", "Zn", "O", "Zn", "O", "Zn", "O", "Zn", "O", "Zn", "O", "Zn", "O", "Zn", "O", "Zn", "O", "Zn", "O", "Zn", "O", "Zn", "O", "Zn", "O", "Zn", "O", "Zn", "O", "Zn", "O", "Zn", "O", "Zn", "O"], "positions_A": [[-0.0, 1.855, 1.274], [-0.0, 1.865, 3.237], [1.624, 0.941, 3.881], [1.613, 0.945, 0.665], [0.0, 1.86, 6.489], [0.0, 1.86, 8.468], [1.613, 0.922, 9.094], [1.617, 0.931, 5.861], [-1.61, 4.671, 1.279], [-1.624, 4.66, 3.262], [-0.0, 3.733, 3.878], [-0.0, 3.713, 0.665], [-1.619, 4.654, 6.484], [-1.616, 4.654, 8.459], [-0.0, 3.729, 9.094], [-0.0, 3.724, 5.858], [3.228, 1.848, 1.271], [3.228, 1.884, 3.234], [4.831, 0.941, 3.881], [4.843, 0.945, 0.665], [3.228, 1.872, 6.495], [3.228, 1.863, 8.472], [4.843, 0.922, 9.094], [4.839, 0.931, 5.861], [1.609, 4.671, 1.279], [1.624, 4.66, 3.262], [3.228, 3.73, 3.876], [3.228, 3.712, 0.676], [1.619, 4.654, 6.484], [1.615, 4.654, 8.459], [3.228, 3.731, 9.102], [3.228, 3.726, 5.835], [0.0, 1.858, 11.675], [0.0, 1.871, 13.636], [1.624, 0.947, 14.279], [1.613, 0.948, 11.068], [-1.609, 4.674, 11.683], [-1.625, 4.665, 13.663], [-0.0, 3.739, 14.277], [-0.0, 3.716, 11.068], [3.228, 1.851, 11.672], [3.228, 1.891, 13.634], [4.832, 0.947, 14.279], [4.843, 0.948, 11.068], [1.609, 4.674, 11.683], [1.625, 4.665, 13.663], [3.228, 3.736, 14.278], [3.228, 3.716, 11.079], [0.0, 1.868, 16.886], [0.0, 1.864, 18.863], [1.614, 0.932, 19.496], [1.616, 0.937, 16.256], [0.0, 1.861, 22.104], [0.0, 1.861, 24.081], [1.614, 0.929, 24.711], [1.614, 0.93, 21.474], [0.0, 1.861, 27.318], [-0.0, 1.863, 29.297], [1.613, 0.925, 29.925], [1.614, 0.93, 26.688], [-1.619, 4.661, 16.887], [-1.614, 4.66, 18.864], [0.0, 3.728, 19.495], [0.0, 3.733, 16.256], [-1.614, 4.657, 22.104], [-1.614, 4.657, 24.081], [0.0, 3.724, 24.71], [0.0, 3.725, 21.473], [-1.614, 4.656, 27.314], [-1.615, 4.656, 29.29], [-0.0, 3.731, 29.924], [0.0, 3.724, 26.686], [3.228, 1.875, 16.891], [3.228, 1.865, 18.867], [4.842, 0.932, 19.496], [4.84, 0.937, 16.256], [3.228, 1.861, 22.104], [3.228, 1.861, 24.081], [4.842, 0.929, 24.711], [4.842, 0.929, 21.474], [3.228, 1.862, 27.32], [3.228, 1.864, 29.3], [4.843, 0.924, 29.925], [4.842, 0.93, 26.688], [1.619, 4.661, 16.887], [1.614, 4.66, 18.864], [3.228, 3.729, 19.497], [3.228, 3.732, 16.238], [1.614, 4.657, 22.104], [1.614, 4.657, 24.081], [3.228, 3.724, 24.709], [3.228, 3.725, 21.475], [1.614, 4.656, 27.314], [1.615, 4.656, 29.29], [3.228, 3.732, 29.93], [3.228, 3.724, 26.686]]}, "run_times": ["r²SCAN+rVV10 relaxation of a strained layer in VASP, 2 runs (4 to 32 atoms): 170 to 894 s each on 16 vCPUs (AMD EPYC, Intel Xeon).", "r²SCAN and HSE06 levels of a strained layer in VASP, 2 runs (4 to 32 atoms): 267 to 2,107 s each on 16 vCPUs (AMD EPYC, Intel Xeon).", "r²SCAN levels of a strained layer, without and with spin–orbit coupling, in VASP, 2 runs (4 to 32 atoms): 101 to 1,040 s each on 16 vCPUs (AMD EPYC).", "r²SCAN relaxation of the superlattice in VASP, 2 runs (96 atoms): 1,439 to 1,962 s each on 60 vCPUs (Intel Xeon)."]}